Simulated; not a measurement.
{"material": "amorphous SiO₂/largely crystalline HfO₂ with an oxide layer of Nb, at 3.6×10¹⁴ cations/cm²", "family": "thinner and thicker dipole layers between amorphous silica and largely crystalline hafnia", "design": {"dopant": "Nb", "codopant": null, "share": 50, "cations": 4}, "added_cations_1e14_per_cm2": {"Nb": 3.63}, "method": "Learned potentials made this structure. NEP89 quenched the two films, and PET-MAD relaxed them, and then, with every mass set to 25 u, melted the middle of the stack at 5000 K, held it at 3200 K for 4.5 ps, cooled it to 1400 K in 9 ps and then to 100 K, and relaxed it. r²SCAN at 500 eV (PAW, Γ point, dipole correction) then relaxed it for up to 12 steps, towards 0.12 eV/Å. Atoms tagged 0 stayed where the potentials put them, and those tagged 2 moved as one body. The undoped stacks' and crystalline oxides' values were calculated beforehand in the DFT code, with the same PAW files. A threshold shift is the vacuum step of a blank, which is the same stack with a layer of HfO₂, less this stack's. The blank's layer has as many cations as this one. What HSE06 adds to the blank is taken from a blank with eight. No cell was tested for whether bonds still join the silica to the hafnia.", "check_against_measurements": "At this dose the method failed its check. With La, Al and Y, mean shifts from the blank were 0.165 V off, where predicting no shift gives 0.166, though the three came out in the measured order. From the stack with no layer, which wasn't the check's zero, they were 0.05 V off. The measured values were interpolated or scaled from other doses, and the other elements and quantities are unchecked at this one. No measured shift was compared for Nb.", "limits": "There is no silicon channel, gate metal or fixed charge, and the layer was put at the interface by hand. The potentials have no explicit long-range electrostatics. PET-MAD's energies favour large dipoles more than r²SCAN's do, so it probably exaggerates differences between layers. The slab's free faces can set its gap. The melt's height is fixed by an assumed volume for each oxide, which the added thickness mostly repeats.", "note": "This is one small glass. Its step scatters from glass to glass by 0.6 to 1.2 V, depending on the layer, so only the mean of many is a prediction. A state's shares are as the DFT code divides it among the atoms, and another division would give other shares.", "zero_of_the_shifts": "The blank only adds HfO₂ to HfO₂, which should shift nothing, yet its vacuum step lies 0.21 ± 0.05 V from that of the stack with no layer, for an unknown cause. So the zero of these shifts is unsure by about that much, and those from the blank were mostly more negative than the measured ones.", "threshold_shift_of_all_cells_V": {"mean": -0.245, "standard_error": 0.067, "cells": 128, "mean_from_the_stack_with_no_layer": -0.032}, "r2SCAN": {"vacuum_step_hafnia_less_silica_eV": -0.171, "slab_gap_eV": 3.036, "highest_filled_state_shares": {"O": 0.95, "Si": 0.0, "Hf": 0.05, "Nb": 0.0}, "lowest_empty_state_shares": {"O": 0.32, "Si": 0.0, "Hf": 0.06, "Nb": 0.62}, "threshold_shift_V": -2.304, "largest_force_left_eV_per_angstrom": 0.201, "dopants": {"Nb": {"effective_coordination_number": 5.13, "oxygen_bond_angstrom": 1.951, "share_of_its_oxygens_on_Si": 0.28, "share_of_its_oxygens_on_Hf": 0.56}}, "Si_O_Si_bridges": 42, "oxygens_on_one_Si": 11, "O_O_bonds": 0}, "structure_from_the_learned_potentials": {"cell_angstrom": [10.5, 10.5, 28.0], "elements": "O O O O O O Si Si Si O O O Si O Si Si Si Si O O O O O Si O O O Si O O Si O O O Si O O O Si O O Si O O O O O Si Si O Si O O O O O Si O O Si O Si O Si Si Si O O Si O O O O Hf Hf O Hf Hf O O Hf O O O Hf O O O O O O O Hf O Hf O O O O O Hf Hf O O O Hf Hf Hf O Hf O Hf O O O Hf O Hf O O O O O Hf O O O O O Hf O O Hf O Hf O O O Hf O O Hf Hf O Nb Nb O O O O O O Nb O O Nb O O", "tags": "11001100000011010001100001110101101101101100000100001011100001010101011112222112122221212122212121222122211211112112121221211112221211111111221211111111111111", "positions_angstrom": [[0.358, 5.791, 12.393], [2.437, 1.918, 11.332], [2.245, 6.961, 5.943], [9.739, 0.756, 5.156], [0.061, 1.336, 10.69], [6.49, 10.17, 10.466], [4.377, 3.445, 6.724], [8.325, 4.834, 6.504], [2.793, 5.748, 6.871], [3.972, 4.904, 6.092], [1.731, 2.239, 8.794], [9.006, 8.667, 5.484], [3.789, 1.037, 11.423], [3.9, 10.264, 12.35], [6.05, 4.673, 8.732], [7.569, 0.361, 11.486], [5.438, 9.182, 6.56], [8.047, 7.608, 6.281], [8.058, 1.578, 6.927], [4.121, 6.348, 12.867], [4.075, 7.943, 10.528], [2.16, 9.079, 7.693], [0.265, 2.458, 6.733], [9.608, 6.411, 8.515], [4.755, 3.789, 8.284], [6.922, 4.054, 9.91], [4.036, 3.969, 13.742], [0.005, 10.271, 11.136], [3.973, 8.956, 5.885], [8.904, 4.15, 11.715], [6.451, 1.424, 6.805], [7.724, 1.916, 11.088], [2.276, 5.694, 14.702], [10.213, 9.863, 7.363], [10.185, 4.944, 11.177], [0.771, 3.909, 10.566], [1.187, 9.284, 5.286], [5.66, 6.179, 9.245], [5.24, 3.096, 13.168], [9.506, 5.06, 7.617], [9.618, 5.995, 10.064], [3.873, 5.519, 14.209], [5.422, 9.258, 8.204], [1.712, 4.614, 7.343], [3.032, 2.526, 6.61], [6.487, 8.022, 6.154], [5.645, 2.652, 6.092], [4.345, 7.056, 9.299], [9.346, 2.083, 6.067], [3.34, 6.514, 8.184], [2.411, 8.58, 6.158], [6.914, 4.845, 7.351], [7.108, 0.329, 13.029], [8.411, 7.38, 7.89], [0.581, 9.423, 9.857], [8.919, 9.991, 11.309], [1.254, 2.368, 10.351], [0.404, 7.352, 8.287], [8.251, 6.157, 5.568], [1.647, 2.975, 7.365], [6.047, 0.08, 6.001], [1.356, 9.268, 13.922], [5.942, 1.275, 8.338], [7.488, 3.49, 11.33], [10.173, 9.781, 5.742], [5.472, 0.047, 9.27], [8.738, 3.546, 5.583], [4.076, 0.52, 9.887], [0.667, 8.96, 8.307], [6.501, 3.917, 12.535], [0.769, 9.919, 12.518], [4.875, 2.131, 11.926], [5.418, 9.396, 19.199], [1.94, 4.432, 21.312], [8.937, 4.425, 21.318], [0.188, 0.29, 21.02], [0.193, 7.015, 22.413], [7.106, 7.978, 18.776], [0.166, 9.512, 17.332], [7.191, 5.541, 21.033], [8.94, 0.116, 17.475], [7.191, 0.292, 21.027], [5.442, 5.871, 22.844], [0.172, 3.012, 20.829], [3.689, 1.762, 22.413], [9.702, 5.108, 14.928], [1.938, 0.622, 22.83], [7.302, 4.272, 17.143], [5.437, 3.06, 22.797], [1.949, 9.437, 19.156], [1.948, 8.315, 22.776], [3.707, 8.264, 20.824], [0.184, 1.763, 22.412], [1.765, 1.586, 18.53], [3.698, 7.017, 22.412], [8.416, 9.956, 15.323], [8.944, 8.312, 22.79], [10.302, 4.111, 17.136], [1.944, 5.875, 22.836], [1.932, 3.062, 22.779], [5.443, 9.677, 21.308], [3.54, 8.041, 18.773], [8.94, 0.617, 22.838], [3.693, 0.292, 21.018], [5.448, 8.313, 22.788], [7.183, 2.839, 18.681], [4.367, 8.315, 12.661], [5.443, 4.426, 21.32], [3.655, 9.271, 17.187], [7.01, 8.528, 15.398], [1.894, 3.991, 19.239], [5.316, 0.167, 17.488], [5.435, 0.617, 22.835], [8.878, 9.367, 19.163], [4.868, 5.922, 15.426], [7.187, 1.763, 22.42], [5.295, 6.913, 18.413], [8.939, 9.676, 21.31], [7.119, 9.36, 17.378], [8.946, 5.87, 22.842], [3.697, 3.013, 20.831], [1.959, 6.935, 18.621], [3.695, 5.539, 21.028], [2.002, 0.066, 17.109], [2.663, 8.368, 13.649], [5.601, 4.23, 19.177], [8.842, 6.796, 19.018], [8.931, 3.06, 22.795], [7.185, 3.01, 20.834], [1.941, 9.681, 21.304], [10.286, 6.762, 16.997], [0.19, 5.538, 21.027], [5.471, 5.246, 17.238], [6.063, 8.188, 13.724], [0.217, 2.858, 18.712], [8.91, 4.241, 19.164], [1.6, 10.281, 15.137], [5.792, 10.178, 15.471], [3.563, 2.8, 18.621], [3.919, 4.082, 17.208], [0.187, 8.262, 20.827], [7.196, 7.017, 22.419], [0.265, 7.999, 18.674], [7.197, 8.261, 20.829], [10.129, 3.043, 15.403], [0.546, 6.179, 14.239], [8.925, 1.641, 18.852], [1.0, 3.012, 14.377], [5.475, 1.692, 18.839], [0.247, 8.028, 14.314], [7.201, 1.4, 16.887], [3.696, 1.304, 17.068], [7.153, 1.05, 14.811], [8.622, 2.242, 14.528], [7.439, 6.87, 16.786], [8.954, 5.592, 17.521], [5.781, 2.283, 14.463], [10.386, 1.581, 16.706]]}, "structure_after_r2SCAN": {"cell_angstrom": [10.5, 10.5, 28.0], "elements": "O O O O O O Si Si Si O O O Si O Si Si Si Si O O O O O Si O O O Si O O Si O O O Si O O O Si O O Si O O O O O Si Si O Si O O O O O Si O O Si O Si O Si Si Si O O Si O O O O Hf Hf O Hf Hf O O Hf O O O Hf O O O O O O O Hf O Hf O O O O O Hf Hf O O O Hf Hf Hf O Hf O Hf O O O Hf O Hf O O O O O Hf O O O O O Hf O O Hf O Hf O O O Hf O O Hf Hf O Nb Nb O O O O O O Nb O O Nb O O", "tags": "11001100000011010001100001110101101101101100000100001011100001010101011112222112122221212122212121222122211211112112121221211112221211111111221211111111111111", "positions_angstrom": [[0.108, 5.716, 12.524], [2.318, 1.841, 11.306], [2.245, 6.961, 5.943], [9.739, 0.756, 5.156], [-0.054, 1.352, 10.594], [6.408, 10.098, 10.359], [4.377, 3.445, 6.724], [8.325, 4.834, 6.504], [2.793, 5.748, 6.871], [3.972, 4.904, 6.092], [1.731, 2.239, 8.794], [9.006, 8.667, 5.484], [3.666, 0.96, 11.32], [3.762, 10.179, 12.233], [6.05, 4.673, 8.732], [7.462, 0.276, 11.374], [5.438, 9.182, 6.56], [8.047, 7.608, 6.281], [8.058, 1.578, 6.927], [3.717, 6.253, 12.595], [4.01, 7.987, 10.446], [2.16, 9.079, 7.693], [0.265, 2.458, 6.733], [9.608, 6.411, 8.515], [4.755, 3.789, 8.284], [6.906, 4.004, 9.875], [3.786, 3.865, 13.474], [-0.095, 10.289, 11.043], [3.973, 8.956, 5.885], [8.81, 4.071, 11.674], [6.451, 1.424, 6.805], [7.612, 1.847, 11.073], [1.988, 5.563, 14.58], [10.213, 9.863, 7.363], [10.087, 4.925, 11.221], [0.704, 3.913, 10.588], [1.187, 9.284, 5.286], [5.657, 6.172, 9.258], [5.059, 3.022, 13.009], [9.506, 5.06, 7.617], [9.592, 5.985, 10.064], [3.539, 5.407, 13.942], [5.422, 9.258, 8.204], [1.712, 4.614, 7.343], [3.032, 2.526, 6.61], [6.487, 8.022, 6.154], [5.645, 2.652, 6.092], [4.338, 7.035, 9.294], [9.346, 2.083, 6.067], [3.34, 6.514, 8.184], [2.411, 8.58, 6.158], [6.914, 4.845, 7.351], [6.849, 0.085, 12.837], [8.411, 7.38, 7.89], [0.572, 9.442, 9.824], [8.833, 9.957, 11.185], [1.169, 2.376, 10.333], [0.404, 7.352, 8.287], [8.251, 6.157, 5.568], [1.647, 2.975, 7.365], [6.047, 0.08, 6.001], [1.168, 9.162, 13.765], [5.942, 1.275, 8.338], [7.398, 3.422, 11.309], [10.173, 9.781, 5.742], [5.391, 0.05, 9.221], [8.738, 3.546, 5.583], [3.961, 0.48, 9.774], [0.667, 8.96, 8.307], [6.349, 3.86, 12.462], [0.664, 9.886, 12.39], [4.785, 2.045, 11.756], [5.194, 9.001, 18.794], [1.707, 4.044, 20.883], [8.704, 4.038, 20.889], [-0.045, -0.097, 20.592], [-0.04, 6.628, 21.985], [6.938, 7.617, 18.346], [-0.045, 9.218, 16.96], [6.958, 5.154, 20.605], [8.74, -0.187, 17.102], [6.958, -0.096, 20.598], [5.21, 5.484, 22.416], [-0.06, 2.625, 20.401], [3.456, 1.375, 21.984], [9.256, 4.823, 14.777], [1.705, 0.235, 22.402], [7.118, 3.972, 16.701], [5.204, 2.672, 22.369], [1.737, 9.047, 18.75], [1.715, 7.928, 22.348], [3.474, 7.877, 20.396], [-0.049, 1.376, 21.984], [1.537, 1.239, 18.192], [3.465, 6.63, 21.984], [8.216, 9.756, 15.022], [8.711, 7.925, 22.362], [10.225, 3.869, 16.766], [1.711, 5.488, 22.408], [1.699, 2.675, 22.351], [5.21, 9.29, 20.88], [3.349, 7.644, 18.353], [8.707, 0.23, 22.409], [3.46, -0.096, 20.59], [5.215, 7.926, 22.359], [6.953, 2.48, 18.292], [4.158, 8.217, 12.546], [5.21, 4.039, 20.892], [3.462, 8.93, 16.812], [6.861, 8.281, 15.042], [1.681, 3.649, 18.806], [5.09, -0.183, 17.161], [5.202, 0.23, 22.407], [8.657, 8.979, 18.743], [4.584, 5.808, 15.12], [6.954, 1.376, 21.991], [5.104, 6.54, 18.026], [8.706, 9.289, 20.882], [6.896, 9.062, 17.017], [8.713, 5.482, 22.413], [3.464, 2.626, 20.403], [1.738, 6.584, 18.113], [3.462, 5.152, 20.6], [1.836, -0.263, 16.852], [2.517, 8.313, 13.62], [5.36, 3.864, 18.729], [8.72, 6.433, 18.455], [8.698, 2.673, 22.367], [6.952, 2.623, 20.406], [1.708, 9.294, 20.876], [10.134, 6.502, 16.379], [-0.043, 5.151, 20.599], [5.258, 4.928, 16.808], [5.93, 7.915, 13.385], [-0.008, 2.513, 18.3], [8.675, 3.892, 18.693], [1.353, 10.234, 14.925], [5.564, 9.899, 15.13], [3.367, 2.5, 18.205], [3.731, 3.751, 16.746], [-0.046, 7.875, 20.399], [6.963, 6.63, 21.991], [0.066, 7.657, 18.233], [6.964, 7.874, 20.401], [9.846, 2.82, 15.003], [0.227, 6.112, 14.426], [8.683, 1.284, 18.531], [0.687, 2.799, 13.947], [5.258, 1.328, 18.51], [0.04, 7.961, 14.126], [6.957, 1.121, 16.587], [3.497, 0.984, 16.74], [6.863, 0.852, 14.567], [8.334, 2.005, 14.174], [7.242, 6.588, 16.342], [8.749, 5.161, 17.005], [5.541, 2.171, 14.306], [10.049, 1.39, 16.376]]}, "run_times": ["melt and quench of 2 cells with the learned potential PET-MAD, 64 runs (158 atoms): 1,985 to 5,702 s each on 4 vCPUs (AMD EPYC, Intel Xeon).", "r²SCAN relaxation, 128 runs (158 atoms): 85 to 743 s each on 16 vCPUs (AMD EPYC, Intel Xeon).", "HSE06 single point, 4 runs (158 atoms): 402 to 542 s each on 16 vCPUs (AMD EPYC)."]}